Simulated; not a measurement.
{"material": "amorphous SiO₂/largely crystalline HfO₂ with an oxide layer of 75% Pr and 25% P", "family": "dipole layers between amorphous silica and largely crystalline hafnia", "design": {"dopant": "Pr", "codopant": "P", "share": 25}, "added_cations_1e14_per_cm2": {"P": 1.81, "Pr": 5.44}, "method": "Learned potentials made this structure. NEP89 quenched the two films, and PET-MAD relaxed them, and then, with every mass set to 25 u, melted the middle of the stack at 5000 K, held it at 3200 K for 4.5 ps, cooled it to 1400 K in 9 ps and then to 100 K, and relaxed it. r²SCAN in our DFT code at 500 eV (PAW, Γ point, dipole correction) then relaxed it for up to 12 steps, towards 0.12 eV/Å. Atoms tagged 0 stayed where the potentials put them, and those tagged 2 moved as one body. The undoped stacks' and crystalline oxides' values were calculated beforehand in our DFT code, with the same PAW files. A threshold shift is the vacuum step of a blank, which is the same stack with a layer of HfO₂, less this stack's. The learned potential is poor for open 4f shells, so it melted La in place of Pr, and only the DFT relaxation tells the two apart. There Pr is trivalent, with its 4f electrons held in the core, so their levels are left out of the gap. In trials with P alone, no chain of bonds joined the silica to the hafnia in 3 of 16 cells. The shift of such a cell is that of two separate faces with the oxide between them, and not of a bonded gate stack.", "check_against_measurements": "This method missed its check: for six elements, differences between mean shifts were 0.32 V off, where 0.25 was allowed and predicting no change gives 0.44. That supports a large change's direction, and not its size. The other quantities are unchecked. No measured shift was compared for P. No measured shift was compared for Pr.", "limits": "There is no silicon channel, gate metal or fixed charge, and the layer was put at the interface by hand. The potentials have no explicit long-range electrostatics. PET-MAD's energies favour large dipoles more than r²SCAN's do, so it probably exaggerates differences between layers. The slab's free faces can set its gap. The melt's height is fixed by an assumed volume for each oxide, which the added thickness mostly repeats.", "note": "This is one small glass. Its step scatters from glass to glass by 0.6 to 1.2 V, depending on the layer, so only the mean of many is a prediction. A state's shares are as our DFT code divides it among the atoms, and another division would give other shares.", "caution": "Some of these results are doubtful; see the notes after them.", "zero_of_the_shifts": "The blank only adds HfO₂ to HfO₂, which should shift nothing, yet its vacuum step lies 0.26 ± 0.05 V from that of the stack with no layer, for an unknown cause. So the zero of these shifts is unsure by about that much, and those from the blank were mostly more negative than the measured ones.", "threshold_shift_of_all_cells_V": {"mean": -0.484, "standard_error": 0.085, "cells": 127, "mean_from_the_stack_with_no_layer": -0.223}, "r2SCAN": {"vacuum_step_hafnia_less_silica_eV": -1.173, "slab_gap_eV": 3.965, "highest_filled_state_shares": {"O": 0.95, "Si": 0.0, "Hf": 0.05, "Pr": 0.0, "P": 0.0}, "lowest_empty_state_shares": {"O": 0.45, "Si": 0.0, "Hf": 0.55, "Pr": 0.0, "P": 0.0}, "threshold_shift_V": -0.255, "largest_force_left_eV_per_angstrom": 0.403, "dopants": {"P": {"effective_coordination_number": 3.98, "oxygen_bond_angstrom": 1.542, "share_of_its_oxygens_on_Si": 0.12, "share_of_its_oxygens_on_Hf": 0.62}, "Pr": {"effective_coordination_number": 5.57, "oxygen_bond_angstrom": 2.414, "share_of_its_oxygens_on_Si": 0.36, "share_of_its_oxygens_on_Hf": 0.56}}, "Si_O_Si_bridges": 43, "oxygens_on_one_Si": 10, "O_O_bonds": 0}, "structure_from_the_learned_potentials": {"cell_angstrom": [10.5, 10.5, 30.0], "elements": "O Si Si Si O O O Si O O O Si Si O Si O Si Si Si O Si O O Si O O O Si Si O O O O O Si O O Si O O Si O O O O Si O O Si O O O O Si O Si O O O Si Si O O Si O O O O O O O O O O O O O O O Hf O O O Hf O O O Hf O O Hf O Hf O O O O Hf O O O Hf O O Hf O O Hf Hf Hf O O O Hf O Hf O O O O O Hf Hf Hf Hf O O O Hf Hf O O Hf O O O Hf Hf Hf O Hf O O O O O O Pr O Pr Pr O P O Pr O Pr Pr O P O O O O O O", "tags": "0011110000011011100100011010011000111010011111001101010011111000110111101221211111121212122121112112222112212112212122121212211112221222112122211111111111111111111111", "positions_angstrom": [[3.377, 3.662, 6.02], [4.443, 4.417, 7.004], [7.336, 6.804, 9.025], [5.509, 8.969, 11.693], [7.602, 6.098, 16.37], [9.575, 6.051, 11.402], [4.053, 10.207, 8.468], [3.452, 9.07, 7.465], [10.32, 10.194, 5.833], [0.429, 7.787, 7.116], [9.6, 4.135, 7.331], [1.882, 7.319, 13.843], [4.432, 0.327, 9.905], [0.727, 4.237, 5.376], [5.909, 3.85, 12.174], [3.575, 1.684, 9.941], [10.43, 7.454, 11.314], [1.226, 7.245, 8.465], [0.24, 4.218, 8.45], [3.098, 6.336, 13.423], [5.361, 7.169, 6.948], [0.87, 9.965, 8.288], [9.397, 2.346, 5.342], [8.398, 9.132, 10.241], [0.692, 1.337, 10.173], [4.699, 8.564, 6.561], [7.092, 6.298, 10.534], [9.644, 3.925, 5.744], [10.428, 0.563, 8.963], [5.263, 4.905, 13.222], [9.037, 10.415, 9.516], [4.219, 6.012, 6.881], [7.773, 5.666, 7.975], [6.551, 6.678, 5.956], [0.812, 2.872, 10.825], [4.932, 3.84, 10.889], [10.256, 3.7, 9.877], [0.819, 9.331, 6.788], [5.26, 7.615, 12.541], [2.749, 7.837, 8.303], [1.814, 3.294, 6.222], [8.466, 7.963, 9.094], [0.401, 2.832, 12.354], [0.673, 10.021, 14.755], [9.199, 6.535, 18.393], [4.709, 6.402, 13.568], [6.019, 4.172, 6.611], [0.948, 5.666, 8.561], [6.536, 0.987, 11.942], [5.886, 0.894, 10.417], [9.992, 1.498, 7.71], [8.855, 8.344, 16.441], [1.41, 1.772, 5.812], [3.716, 3.304, 9.953], [2.364, 9.515, 6.337], [7.235, 5.285, 6.466], [0.991, 6.818, 15.081], [2.248, 3.652, 10.565], [0.718, 7.721, 9.94], [7.98, 5.875, 11.817], [8.142, 7.254, 17.383], [4.112, 3.984, 8.528], [5.928, 7.349, 8.476], [10.37, 1.303, 6.128], [6.853, 8.963, 10.757], [7.873, 6.596, 13.259], [1.483, 3.366, 7.82], [8.106, 0.91, 11.848], [4.212, 9.51, 10.882], [7.022, 7.935, 18.382], [5.22, 6.743, 15.038], [8.346, 4.826, 5.349], [0.221, 8.395, 19.426], [3.435, 5.378, 22.84], [10.434, 0.126, 22.837], [8.608, 2.938, 14.484], [6.934, 7.905, 22.65], [3.21, 4.43, 19.231], [3.222, 8.587, 19.195], [3.599, 9.561, 20.922], [5.232, 3.422, 20.613], [1.774, 6.541, 21.021], [7.864, 0.216, 14.593], [10.435, 3.904, 24.226], [1.637, 6.463, 18.264], [8.683, 2.61, 24.597], [8.518, 6.426, 21.027], [1.684, 1.24, 23.12], [4.516, 6.7, 17.914], [5.183, 7.862, 24.605], [3.435, 3.902, 24.222], [9.105, 1.022, 16.764], [5.186, 1.239, 23.12], [2.564, 9.778, 16.408], [1.72, 10.126, 21.105], [8.338, 3.72, 20.214], [3.433, 2.651, 22.636], [8.629, 4.434, 18.241], [3.59, 1.743, 18.258], [1.688, 5.05, 24.656], [3.434, 0.124, 22.834], [8.684, 6.496, 23.137], [1.684, 2.61, 24.59], [6.78, 5.205, 18.813], [10.223, 2.943, 20.588], [8.685, 10.306, 24.654], [10.435, 5.38, 22.844], [7.099, 7.979, 20.527], [10.433, 9.159, 24.232], [7.511, 1.849, 15.698], [3.352, 3.649, 16.148], [5.184, 2.608, 24.592], [10.427, 2.655, 22.639], [5.03, 8.595, 18.087], [5.185, 5.049, 24.655], [10.313, 10.072, 20.475], [10.425, 7.906, 22.651], [8.682, 7.863, 24.612], [4.495, 0.838, 20.869], [6.933, 2.653, 22.637], [2.898, 0.798, 14.508], [8.684, 1.243, 23.122], [6.632, 4.652, 20.709], [5.186, 6.491, 23.133], [6.936, 3.902, 24.225], [9.208, 1.242, 20.913], [5.517, 9.102, 20.065], [0.2, 0.212, 18.479], [3.667, 1.728, 16.275], [3.434, 9.158, 24.229], [6.936, 5.378, 22.842], [1.686, 10.305, 24.651], [10.418, 6.612, 20.173], [5.183, 10.305, 24.651], [1.682, 7.863, 24.604], [8.686, 5.051, 24.658], [3.576, 2.498, 20.1], [3.171, 6.38, 19.486], [6.934, 9.157, 24.231], [0.085, 4.711, 19.584], [1.684, 6.492, 23.134], [6.935, 0.125, 22.837], [3.432, 7.903, 22.648], [8.563, 9.174, 20.774], [5.892, 10.158, 12.766], [5.434, 6.436, 20.983], [5.516, 2.049, 15.801], [9.328, 5.161, 14.642], [9.977, 4.638, 16.663], [0.694, 8.369, 17.145], [5.485, 4.856, 16.715], [2.697, 8.768, 14.093], [10.35, 1.383, 17.538], [5.562, 9.5, 16.473], [9.762, 1.081, 13.354], [1.61, 2.307, 20.622], [1.533, 4.174, 17.509], [6.887, 8.687, 14.795], [10.011, 2.593, 18.473], [2.19, 10.012, 14.923], [1.031, 1.816, 16.681], [7.454, 3.356, 17.088], [0.94, 7.506, 12.546], [9.377, 8.704, 11.487], [5.975, 2.318, 12.709], [7.476, 4.318, 11.99]]}, "structure_after_r2SCAN": {"cell_angstrom": [10.5, 10.5, 30.0], "elements": "O Si Si Si O O O Si O O O Si Si O Si O Si Si Si O Si O O Si O O O Si Si O O O O O Si O O Si O O Si O O O O Si O O Si O O O O Si O Si O O O Si Si O O Si O O O O O O O O O O O O O O O Hf O O O Hf O O O Hf O O Hf O Hf O O O O Hf O O O Hf O O Hf O O Hf Hf Hf O O O Hf O Hf O O O O O Hf Hf Hf Hf O O O Hf Hf O O Hf O O O Hf Hf Hf O Hf O O O O O O Pr O Pr Pr O P O Pr O Pr Pr O P O O O O O O", "tags": "0011110000011011100100011010011000111010011111001101010011111000110111101221211111121212122121112112222112212112212122121212211112221222112122211111111111111111111111", "positions_angstrom": [[3.377, 3.662, 6.02], [4.443, 4.417, 7.004], [7.349, 6.82, 9.012], [5.542, 8.889, 11.65], [7.828, 6.182, 16.006], [9.645, 5.989, 11.232], [4.053, 10.207, 8.468], [3.452, 9.07, 7.465], [10.32, 10.194, 5.833], [0.429, 7.787, 7.116], [9.6, 4.135, 7.331], [2.15, 7.232, 13.738], [4.442, 0.281, 9.911], [0.727, 4.237, 5.376], [6.048, 3.714, 12.046], [3.583, 1.64, 9.955], [10.496, 7.393, 11.325], [1.226, 7.245, 8.465], [0.24, 4.218, 8.45], [3.258, 6.202, 13.141], [5.361, 7.169, 6.948], [0.87, 9.965, 8.288], [9.397, 2.346, 5.342], [8.437, 9.13, 10.28], [0.63, 1.328, 10.249], [4.699, 8.564, 6.561], [7.084, 6.229, 10.485], [9.644, 3.925, 5.744], [10.428, 0.563, 8.963], [5.477, 4.78, 13.119], [9.063, 10.353, 9.448], [4.219, 6.012, 6.881], [7.773, 5.666, 7.975], [6.551, 6.678, 5.956], [0.792, 2.893, 10.852], [4.984, 3.745, 10.84], [10.254, 3.685, 9.868], [0.819, 9.331, 6.788], [5.418, 7.484, 12.424], [2.749, 7.837, 8.303], [1.814, 3.294, 6.222], [8.522, 7.924, 9.14], [0.317, 2.965, 12.387], [0.982, 9.969, 14.475], [9.692, 6.383, 17.873], [4.861, 6.263, 13.417], [6.019, 4.172, 6.611], [0.948, 5.666, 8.561], [6.62, 0.834, 11.86], [5.919, 0.808, 10.357], [9.992, 1.498, 7.71], [9.227, 8.331, 16.134], [1.41, 1.772, 5.812], [3.726, 3.259, 9.943], [2.364, 9.515, 6.337], [7.235, 5.285, 6.466], [1.608, 6.758, 15.178], [2.258, 3.606, 10.588], [0.807, 7.72, 9.978], [8.06, 5.745, 11.654], [8.555, 7.187, 17.044], [4.112, 3.984, 8.528], [5.928, 7.349, 8.476], [10.37, 1.303, 6.128], [6.878, 8.878, 10.705], [8.039, 6.334, 13.145], [1.483, 3.366, 7.82], [8.176, 0.601, 11.686], [4.23, 9.452, 10.874], [7.537, 7.887, 18.144], [5.328, 6.625, 14.884], [8.346, 4.826, 5.349], [0.271, 8.477, 19.093], [3.863, 5.609, 22.477], [10.862, 0.358, 22.474], [8.587, 2.589, 14.151], [7.362, 8.136, 22.287], [3.466, 4.468, 18.767], [3.75, 8.565, 18.951], [4.072, 9.721, 20.574], [5.613, 3.663, 20.198], [2.158, 6.621, 20.684], [8.153, -0.049, 14.428], [10.863, 4.135, 23.863], [2.015, 6.72, 18.087], [9.111, 2.841, 24.234], [8.979, 6.629, 20.626], [2.113, 1.472, 22.757], [4.949, 6.621, 17.673], [5.612, 8.094, 24.242], [3.863, 4.133, 23.86], [9.712, 1.026, 16.262], [5.614, 1.47, 22.757], [2.902, 9.837, 16.085], [2.164, 10.054, 20.715], [8.856, 3.904, 19.956], [3.861, 2.882, 22.274], [9.05, 4.302, 17.83], [4.045, 1.684, 17.991], [2.116, 5.281, 24.294], [3.863, 0.355, 22.471], [9.113, 6.727, 22.774], [2.112, 2.841, 24.228], [7.255, 5.165, 18.426], [10.73, 3.048, 20.209], [9.113, 10.538, 24.291], [10.864, 5.611, 22.481], [7.612, 8.224, 20.218], [10.862, 9.39, 23.87], [7.698, 1.552, 15.563], [3.742, 3.712, 15.873], [5.613, 2.84, 24.229], [10.855, 2.886, 22.276], [5.529, 8.523, 17.843], [5.613, 5.28, 24.292], [10.736, 10.177, 20.196], [10.854, 8.138, 22.288], [9.11, 8.095, 24.249], [4.962, 1.045, 20.56], [7.361, 2.884, 22.274], [3.176, 0.784, 14.129], [9.112, 1.474, 22.76], [7.097, 4.806, 20.348], [5.615, 6.722, 22.77], [7.364, 4.133, 23.862], [9.685, 1.402, 20.549], [6.019, 9.307, 19.703], [0.708, 0.28, 18.126], [3.845, 1.76, 16.035], [3.863, 9.389, 23.866], [7.365, 5.609, 22.479], [2.114, 10.536, 24.288], [10.89, 6.603, 19.688], [5.612, 10.536, 24.289], [2.11, 8.094, 24.241], [9.115, 5.282, 24.295], [3.983, 2.635, 19.723], [3.653, 6.391, 19.254], [7.363, 9.388, 23.868], [0.611, 4.691, 19.034], [2.113, 6.724, 22.771], [7.364, 0.356, 22.474], [3.86, 8.134, 22.286], [8.94, 9.481, 20.654], [5.955, 10.055, 12.723], [5.828, 6.597, 20.6], [5.749, 1.848, 15.573], [9.6, 4.557, 13.985], [10.234, 4.391, 16.091], [0.98, 8.566, 16.88], [5.866, 4.791, 16.478], [2.958, 8.702, 13.792], [10.827, 1.464, 17.2], [6.024, 9.364, 16.212], [9.867, 0.806, 13.201], [2.071, 2.248, 20.426], [1.901, 4.768, 16.803], [7.221, 8.344, 14.55], [10.258, 2.536, 18.165], [2.513, 10.001, 14.597], [1.551, 2.041, 16.479], [7.781, 3.194, 16.786], [0.926, 7.301, 12.646], [9.447, 8.657, 11.517], [6.146, 2.2, 12.595], [7.615, 4.162, 11.766]]}, "notes_on_the_results": {"known_limit": "Where our DFT code holds a lanthanide's 4f shell in the core, it uses pslibrary's PAW files with an added f projector. That projector was set by agreement with VASP, so a repeat in VASP isn't wholly independent. "}, "run_times": ["melt and quench of 2 cells with the learned potential PET-MAD, 64 runs (166 atoms): 2,110 to 5,185 s each on 4 vCPUs (AMD EPYC, Intel Xeon).", "r²SCAN relaxation in our DFT code, 127 runs (166 atoms): 153 to 1,042 s each on 16 vCPUs (AMD EPYC, Intel Xeon).", "HSE06 single point in our DFT code, 4 runs (166 atoms): 473 to 722 s each on 16 vCPUs (AMD EPYC)."]}